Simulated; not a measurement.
{"formula": "La2Ru2Al", "space_group": "Cmce", "property": "electric field gradients and quadrupole couplings", "method": {"name": "r²SCAN", "program": "dft", "known_error": "In our tests on 74 crystals, 83 quadrupole couplings of various elements lay typically 10% from the measured ones, and within 25% four times in five, though small ones can be far off."}, "notes": ["The gradients are for atoms at rest. Vzz is the tensor's principal value of largest size. A coupling is the size of eQVzz/h, for the isotope's tabulated quadrupole moment Q (Stone, IAEA, INDC(NDS)-0833, 2021)."], "caution": "Some of these results are doubtful; see the notes after them.", "structure": {"cell": {"a": 6.004, "b": 10.694, "c": 6.901}, "sites": [["La", "8f", 0, 0.1575, 0.427], ["Ru", "8e", 0.25, 0.3971, 0.25], ["Al", "4a", 0, 0, 0]], "relaxed_in": "r²SCAN", "starting_structure": "a guess, made by putting other elements into another crystal's structure, and relaxing or resizing it with learned potentials"}, "values": {"sites": {"La": {"Vzz_1e21_V_per_m2": -12.5, "asymmetry": 0.39, "isotope": "139La", "quadrupole_coupling_size_MHz": 62.1, "highest_NQR_line_MHz": 13.1}, "Ru": {"Vzz_1e21_V_per_m2": -16.2, "asymmetry": 0.55, "isotope": "101Ru", "quadrupole_coupling_size_MHz": 180, "highest_NQR_line_MHz": 51.4}, "Al": {"Vzz_1e21_V_per_m2": -4.42, "asymmetry": 0.92, "Vzz_axis": "at 36° to its shortest bond (to Ru)", "isotope": "27Al", "quadrupole_coupling_size_MHz": 15.7, "highest_NQR_line_MHz": 4.2}}}, "ground_state": {"method": "r²SCAN", "program": "dft", "energy_above_hull_meV_per_atom": 30, "magnetic_order": "none"}, "notes_on_the_results": {"notes": ["By Löwdin's projections, Al's p orbital along the axis of Vzz holds 0.86 electrons, and the two across it 0.63 each on average. These counts move charge from anions to cations, so they compare only between sites with like neighbours, and to about 0.03 electron. In our tests such counts followed large changes of a gradient, but not always those of about 10%.", "At La and Ru, a coarser mesh of k-points may change the gradient by up to a quarter, or by 0.04 × 10²¹ V/m² where it is small.", "Where the asymmetry is near 1, Vzz's sign and axis say little."]}, "run_times": {"this_property": ["r²SCAN single point with electric field gradients, 2 runs (10 atoms): 11 s (864 k-points) and 18 s (1,944 k-points) on 16 vCPUs (AMD EPYC).", "r²SCAN single point (10 atoms, 448 k-points): 31 s on 4 vCPUs (AMD EPYC).", "Together these used 9.8 vCPU-minutes."]}}